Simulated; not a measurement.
{"formula": "Ba2AuAs2", "space_group": "C2/m", "property": "orbital make-up of the electronic states", "method": {"name": "r²SCAN+rVV10, with Löwdin's projections of the states", "program": "our DFT code", "known_error": "In our tests on 61 crystals, our DFT code and VASP agreed within 0.05 eV on a centre and 1 point on a share nine times in ten, but another choice of orbitals often changes a share by 10 to 60% of itself, and typically moves a centre by 0.1 eV, or by 0.3 for an early metal's d and 0.7 for a metal's p."}, "notes": ["Our DFT code projects the states on free atoms' orbitals, made orthogonal by Löwdin's method, and our own script averages over energy, so counts and shares are approximate.", "A shell's centre is the mean energy of the middle 80% of its filled states, over all its element's atoms, and its marks are the means around their 10% and 90% points. Its count includes its share of the bonds, so a formally empty shell has one too.", "Energies are from the Fermi level, and states are counted down to −12 eV, or −17 for Ba 5p, As 4s and As 4p. A shell may have gaps between its marks, so its centre is a mean and needn't be a level. Weight in a distant band can pull a mark far out, and the centre too.", "Densities of states are of both spins, and are converged to about 5%, except beside narrow peaks and in dips. Those at the Fermi level are averaged over about 0.1 eV, so beside a steep edge they take in its tail.", "The rest of the states lies in shells that aren't named, such as most elements' outer s, or in no orbital, as between the atoms. Most metals' empty p shells aren't projected on, so their neighbours' counts and shares take in part of that weight.", "The empty d shell of Ba is projected on for the shares, and not for the counts.", "The d shell of Ba is wide enough to take in part of the neighbours' states, so its weight at the Fermi level can be too high.", "These states are calculated without spin–orbit coupling, which would split Au 5d and Ba 5p."], "structure": {"cell": {"a": 11.94, "b": 4.526, "c": 11.589, "beta": 110.19}, "sites": [["Ba", "4i", 0.0819, 0, 0.4035], ["Ba", "4i", 0.3031, 0, 0.854], ["Au", "4i", 0.4258, 0, 0.1814], ["As", "4i", 0.0489, 0, 0.9196], ["As", "4i", 0.3409, 0, 0.3586]], "relaxed_in": "r²SCAN+rVV10", "starting_structure": "a calculated one from the Alexandria database"}, "values": {"filled_shells": {"Ba 5p": {"electrons_per_atom": 6.0, "centre_eV": -13.95, "lower_mark_eV": -14.5, "upper_mark_eV": -13.2}, "Au 5d": {"electrons_per_atom": 9.7, "centre_eV": -5.18, "lower_mark_eV": -5.9, "upper_mark_eV": -3.9}, "As 4s": {"electrons_per_atom": 1.8, "centre_eV": -10.79, "lower_mark_eV": -13.1, "upper_mark_eV": -7.4}, "As 4p": {"electrons_per_atom": 4.4, "centre_eV": -2.58, "lower_mark_eV": -6.2, "upper_mark_eV": -1.0}}, "states_at_the_fermi_level_per_eV_per_atom": 0.042, "mean_states_per_eV_per_atom_in_ranges_from_the_fermi_level": {"−1.5 to 0 eV": 0.39, "−0.3 to 0 eV": 0.033, "0 to 0.3 eV": 0.085, "0 to 1.5 eV": 0.49}, "shares_at_the_fermi_level_percent": {"As 4p": 39, "Ba 5d": 26, "As 4s": 9, "Au 5d": 6, "the rest": 20}, "states_at_the_fermi_level_per_eV_per_atom_of_its_element": {"Ba 5d": 0.027, "Au 5d": 0.013, "As 4s": 0.009, "As 4p": 0.041}}, "ground_state": {"method": "r²SCAN+rVV10", "program": "our DFT code", "energy_above_hull_meV_per_atom": 54, "magnetic_order": "none"}, "notes_on_the_results": {"notes": ["Within 1.5 eV of the Fermi level the density of states, per eV and atom and averaged over about 0.1 eV, is highest (0.91) at −1.10 eV. It stays above half of that from −2.48 to −0.83 eV, which reaches beyond those 1.5 eV. Within 1.5 eV of the Fermi level it is lowest (0.028) at −0.10 eV."]}, "run_times": {"this_property": ["Our DFT code, r²SCAN+rVV10 single point with density of states, 2 runs (10 atoms, 9×9×9 k-mesh, 16×16×16 k-mesh for the density of states): 2.7 to 2.8 min each on 16 vCPUs (AMD EPYC).", "Of these, the runs added for the analysis of the shells (methods run: r²SCAN+rVV10) used 43 vCPU-minutes.", "Of these, the runs added for the analysis of the Fermi level (methods run: r²SCAN+rVV10) used 45 vCPU-minutes.", "A calculation may also rest on runs that weren't added for it."]}}